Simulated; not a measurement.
{"property": "capture of carriers at a defect's level", "host": "β-Ga₂O₃", "formula": "Ga2O3", "space_group": "C2/m", "defect": "Si on a site of Ga next to a vacancy of O", "symbol": "Si_Ga–v_O", "level": "(+2/+1)", "lies_on": "site 1 of Ga's 2 kinds (4 O at a mean 1.84 Å in the crystal) and site 2 of O's 3 kinds (4 Ga at a mean 2.01 Å in the crystal)", "method": "Every value is calculated by DFT, and not measured, in our plane-wave PAW DFT code. Each is under its method's name: the screened hybrid HSE06; DD-r²SCAN, which is r²SCAN with a share of 1/ε∞ = 0.265 of unscreened exact exchange; the middle-range hybrid HISS; or plain r²SCAN, whose gap is too narrow. The cell has 170 sites, on r²SCAN's lattice, with one mean-value k-point and smooth cutoffs centred on 510 eV (HSE06 and HISS) and 540 eV (DD-r²SCAN and r²SCAN). Each charge's start came from a search of many sites, shapes and spins in r²SCAN and HSE06, on an earlier build. HSE06 relaxed those starts. To find two states that a downhill path joins, one charge's structure is then given the other charge and relaxed. Each method relaxed both states at those spins, and followed each along the line through the minima, with closed shells kept unpolarised. Lower electronic states were searched for at both minima's structures, and not at the other points. The points take a looser SCF tolerance than the default, which moved a test's energy by under 0.2 meV. Where the carrier leaves its orbital on the defect, the difference of the two curves is extended as a straight line. Levels have Kumagai and Oba's correction (Phys. Rev. B 89, 195205), and count from that method's own band edges. The ions beyond the cell are added, as a second vibration that a point charge displaces, to the relaxation energies, Huang–Rhys factors, light, barriers and cross-sections. Cross-sections follow Alkauskas, Yan and Van de Walle (Phys. Rev. B 90, 075202), on each method's anharmonic curves. All take HSE06's electron–phonon coupling with the bands within 26 meV of the edge, uncorrected for the cell's charge, and a point charge's Sommerfeld factor at HSE06's harmonic mean mass. That analysis is by our own code. There is no spin–orbit coupling, dispersion term, vibrational entropy or narrowing of the gap by vibrations.", "lab_check": {"result": "This kind missed most of the marks that were set before it was compared with measurements. Only its levels passed. The figures are HSE06's, mostly for Si, Ge and GaN, and no gate oxide or silicon nitride was checked.", "levels": "Passed in HSE06 and DD-r²SCAN, and missed in the other two. 55 of 57 were found, and missed by 0.13 eV on average (10% of the gap), and by up to 0.67. DD-r²SCAN's missed by 0.13, HISS's by 0.18 and r²SCAN's by 0.28. Differences within a host missed by 0.14 eV, which is 90% of their mean size, though those over 0.2 eV had the right sign in 93% of pairs. The only three in oxides (Ga₂O₃ and ZnO) were all about 0.4 eV too shallow (34 to 71% of their depth). HSE06's gaps of GaN and AlN are 8% too narrow, and the other hybrids' 5 to 16% too wide. Oxides' gaps may be further off.", "relaxation_energies": "Missed. 20 were too large by 0.17 eV on average (53% of the measured mean), as an offset and not a factor, and the other hybrids' were larger still. In GaN about 0.07 eV of that comes from how the measured ones are defined. Changes within a host were good to 28%, and those over 0.1 eV had the right sign in 96% of pairs. Ten phonon energies were 37% too low, largely as they leave out the ions beyond the cell.", "light": "Missed. All 16 energies were too low, by 0.45 eV on average (17%; DD-r²SCAN's missed by 12% and HISS's by 11%) and by up to 1.3 in ZnO, though changes over 0.2 eV within a host all had the right sign. Ten widths in GaN were within 11% on average, but their order was unreliable.", "cross_sections": "Missed badly. 30 of 44 got a value. The 16 that release under three times their relaxation energy were off by a median factor of 10, and by up to 10⁵. The other 14 were off by a median factor of about 6,000, and by up to 10¹⁰ or more, nearly all too low, as were all 7 at attractive centres.", "barriers": "Missed. The cross-sections' own had a value for only 11, which missed by 0.02 eV on average, or as much as their size. Of the 16 classical barriers on the curves, 8 were under 0.1 eV, and the rest were 0.12 to 2.3 eV. So a high barrier or a small cross-section here doesn't show that the real capture is slow."}, "known_error": "A random sample, of 69 levels of 25 defects, was repeated in HSE06 in a cell about twice as large, at one k-point. In gaps over 2 eV the levels moved by 0.3% of the gap on average, the relaxation energies by 1.5% of their mean and the barriers by 5% of theirs. In narrower gaps those were 1.3%, 7% and 27%, the last mostly in a few cases. Cross-sections typically moved under twofold, but at worst by over 10⁵ (in Ge). By the later, fuller set of those repeats, about one in nine distances between the minima, and one in seven Huang–Rhys factors, moved by 10% or more. Searching 26 crossings in all coordinates changed their barriers by about 20% of their mean, and lowered 5 by over 0.1 eV. In a small cell, VASP's HSE06 repeated 172 sums of the two relaxation energies to 0.3% of their mean in the wider gaps, and to 0.5% in the narrower. In one more it ended in another electronic state, and was 55% higher. A barrier that rests on an extended curve is rough. Searching 61 defects again, with three times the random moves, found a lower state at 7 of their 183 stable charges (4%).", "definitions": "Q is the mass-weighted distance along the straight line from the higher charge's minimum (x = 0) to the lower's (x = 1). A charge's relaxation energy is its energy at the other's structure above its own minimum. Its phonon energy is from the cell's curvature along Q about that minimum, and its Huang–Rhys factor counts the phonons in its relaxation. A barrier on the curves is the least classical energy at which the two states meet, with the carrier at its band's edge. Tunnelling or a crossing off the line can make a real activation energy far lower, and a repulsive centre's field adds to it. Marcus's is (released − λ)²/4λ, for the mean relaxation energy λ, where the two are within twofold. A capture is inverted if it releases more than the final charge's relaxation energy. Light's energies are vertical ones, between the level and that band's edge. They're given where they lie in the gap and both charges keep the carrier on the defect, and don't show that it glows. A width is at half height, for a Gaussian. It takes one vibration along the line for all those in the cell, and so is narrower than they would give wherever soft and stiff ones both take part. A cross-section is for direct capture by many phonons alone, into one final structure, and is the coefficient over √(3kT/m), with the density-of-states mass. It leaves out capture through excited or hydrogen-like states, other vibrations, Auger capture and light, so a real one can be far larger. The carrier is taken to be in its band, though many oxides trap holes by themselves. A host's atom between the sites, with an empty site beside it, has sometimes just swung aside by about 1 Å, with its bonds whole. A small v is a vacancy.", "notes_with_values_in_HSE06_unless_they_name_another_method": ["In this host HSE06 traps a hole with no defect, about 0.24 eV from its band's edge. So a defect binds one only by as much as its level is deeper than that.", "Some of these results are doubtful; see the notes after them."], "band_gap_eV": {"HSE06": 4.21, "DD-r²SCAN": 5.54, "HISS": 5.39, "r²SCAN": 3.02}, "level_above_valence_band_eV": {"HSE06": 3.71, "DD-r²SCAN": 4.5, "HISS": 4.39, "r²SCAN": 2.81}, "distance_between_the_minima_u½Å": {"HSE06": 4.78, "DD-r²SCAN": 6.42, "HISS": 7.08, "r²SCAN": 4.31}, "longest_move_of_an_atom_Å": {"HSE06": 0.49, "DD-r²SCAN": 0.73, "HISS": 0.81, "r²SCAN": 0.39}, "part_of_each_relaxation_energy_from_ions_beyond_the_cell_eV": 0.3, "states": [{"charge": 2, "net_spin_μB": 1, "structure_in_HSE06": "One Si lies between the sites, with 4 O at 1.61 to 1.74 Å. A 4-fold site of Ga is empty, 1.06 Å from the Si. A 4-fold site of O is empty, 2.89 Å from the Si. The two empty sites are 1.87 Å apart.", "relaxation_energy_eV": {"HSE06": 1.55, "DD-r²SCAN": 2.05, "HISS": 2.21, "r²SCAN": 1.2}, "phonon_energy_meV": {"HSE06": 20, "DD-r²SCAN": 25, "HISS": 26, "r²SCAN": 14}, "Huang_Rhys_factor": {"HSE06": 66.0, "DD-r²SCAN": 73.0, "HISS": 77.0, "r²SCAN": 69.0}}, {"charge": 1, "net_spin_μB": 0, "structure_in_HSE06": "One Si lies between the sites, with 4 O at 1.61 to 1.74 Å. A 4-fold site of Ga is empty, 1.04 Å from the Si. A 4-fold site of O is empty, 2.88 Å from the Si. The two empty sites are 1.87 Å apart.", "relaxation_is_a_rough_one_from_an_extended_curve_in": "HSE06, DD-r²SCAN, HISS and r²SCAN", "relaxation_energy_eV": {"HSE06": 0.92, "DD-r²SCAN": 1.06, "HISS": 1.26, "r²SCAN": 0.74}, "phonon_energy_meV": {"HSE06": 20, "DD-r²SCAN": 17, "HISS": 17, "r²SCAN": 18}, "Huang_Rhys_factor": {"HSE06": 35.0, "DD-r²SCAN": 49.0, "HISS": 60.0, "r²SCAN": 28.0}}], "electron_capture": {"reaction": "Si_Ga–v_O(+2) + e⁻ → Si_Ga–v_O(+1)", "centre": "attractive", "energy_released_eV": {"HSE06": 0.5, "DD-r²SCAN": 1.04, "HISS": 1.0, "r²SCAN": 0.21}, "barrier_rests_on_an_extended_curve_in": "HSE06, DD-r²SCAN, HISS and r²SCAN", "barrier_on_the_curves_eV": {"HSE06": 0.06, "DD-r²SCAN": 0.0, "HISS": 0.03, "r²SCAN": 0.09}, "Marcus's_barrier_eV": {"HSE06": 0.11, "DD-r²SCAN": 0.04, "HISS": 0.08, "r²SCAN": 0.15}, "absorbed_light_that_frees_the_carrier_eV": {"HSE06": 2.05, "DD-r²SCAN": 3.09, "HISS": 3.21, "r²SCAN": 1.4}, "doubts_on_the_cross_section": "A value over 1.6e-13 cm² passes what s-wave scattering allows at 300 K, so it only shows that the capture is very fast.", "direct_multiphonon_cross_section_at_300_K_cm²": {"HSE06": 2.2e-12, "r²SCAN": 3.1e-13}, "in_HSE06": {"coupling_eV_per_u½Å": 0.19, "coupling_taken_at": "Si_Ga–v_O(+1)", "Sommerfeld_factor_at_300_K": 15.0, "coefficient_at_300_K_cm³_per_s": 4.9e-05, "cross_section_cm²": {"150 K": 2.5e-12, "450 K": 1.9e-12}, "its_activation_energy_near_300_K_eV": -0.01}}, "hole_capture": {"reaction": "Si_Ga–v_O(+1) + h⁺ → Si_Ga–v_O(+2)", "centre": "repulsive", "energy_released_eV": {"HSE06": 3.71, "DD-r²SCAN": 4.5, "HISS": 4.39, "r²SCAN": 2.81}, "Marcus's_barrier_eV": {"HSE06": 1.24, "DD-r²SCAN": 1.4, "HISS": 1.02, "r²SCAN": 0.88}, "emitted_light_eV": {"HSE06": 2.16, "DD-r²SCAN": 2.45, "HISS": 2.18, "r²SCAN": 1.62}, "its_width_at_0_K_eV": {"HSE06": 0.56, "DD-r²SCAN": 0.53, "HISS": 0.52, "r²SCAN": 0.54}, "doubts_on_the_cross_section": "A point charge overstates the repulsion of so heavy or weakly screened a carrier.", "direct_multiphonon_cross_section_at_300_K_cm²": {"HSE06": "under 1e-24", "r²SCAN": "under 1e-24"}, "in_HSE06": {"coupling_eV_per_u½Å": 0.0083, "coupling_taken_at": "Si_Ga–v_O(+1)", "Sommerfeld_factor_at_300_K": 1.4e-05}}, "agreement_between_methods": {"the_level_lies": {"in the gap's upper half": "HSE06, DD-r²SCAN, HISS and r²SCAN"}, "the_lower_barrier_on_the_curves_is": {"the electron's": "HSE06, DD-r²SCAN, HISS and r²SCAN"}, "the_electron's_capture_is": {"not inverted": "HSE06, DD-r²SCAN, HISS and r²SCAN"}, "the_hole's_capture_is": {"inverted": "HSE06, DD-r²SCAN, HISS and r²SCAN"}, "range_of_λ_among_the_hybrids_as_percent_of_its_mean": 33}, "atoms_in_HSE06": {"orbital_that_takes_the_carrier": "By Löwdin's projections at x = 0.4 and one k-point, which can make like atoms differ, it has 20% on Ga1 (mostly p), 10% on Ga2 (mostly p), 10% on Ga3 (mostly p) and 5% on O5 (mostly p), and 15% on the half of the atoms that is furthest from the defect.", "bonds_and_near_distances_that_change_most_Å_from_+2_to_+1": ["Ga1–Si1 4.369 → 3.889", "Ga1–Ga2 3.225 → 2.857", "Ga1–Ga3 3.227 → 2.867", "Ga1–O7 1.906 → 2.265", "Ga1–O6 2.070 → 2.284", "Ga1–O5 2.065 → 2.280", "Ga4–O5 2.091 → 1.996", "Ga5–O6 2.095 → 2.000", "O8–Ga2 1.889 → 1.941"], "shortest_distances_between_a_vacancy's_neighbours_Å": ["Ga–Ga 3.23 → 2.86 (3.11 in the perfect crystal)", "Ga–Ga 3.23 → 2.87 (3.11 in the perfect crystal)", "Ga–Ga 3.18 → 3.05 (3.04 in the perfect crystal)", "Ga–Si 4.37 → 3.89 (3.28 in the perfect crystal)", "Ga–Si 4.40 → 4.33 (3.45 in the perfect crystal)", "Ga–Si 4.41 → 4.34 (3.45 in the perfect crystal)"], "columns": "atom | place at x = 0, in Å from the defect's middle | move to x = 1, in Å | moments at x = 0 and 1, in μB | Bader charges likewise", "nearest_atoms": ["Si1 | 1.07 0.00 -0.76 | -0.02 0.00 0.01 | 0.02 0.00 | 3.28 3.28", "O1 | 0.02 0.00 -1.98 | -0.01 0.00 0.00 | 0.00 0.00 | -1.54 -1.55", "O2 | 1.04 -1.42 0.04 | 0.00 -0.01 -0.01 | 0.01 0.00 | -1.53 -1.53", "O3 | 1.03 1.41 0.05 | 0.00 0.01 -0.01 | 0.01 0.00 | -1.53 -1.53", "O4 | 2.80 0.00 -0.92 | -0.01 0.00 0.00 | 0.00 0.00 | -1.50 -1.50", "Ga1 | -3.16 0.00 0.33 | 0.49 0.00 0.04 | 0.16 0.00 | 1.82 1.19", "Ga2 | -1.40 -1.59 2.52 | -0.04 0.07 -0.07 | 0.13 0.00 | 1.89 1.86", "Ga3 | -1.41 1.59 2.52 | -0.03 -0.06 -0.07 | 0.13 0.00 | 1.89 1.87", "O5 | -3.24 -1.50 1.75 | -0.05 -0.17 0.05 | 0.05 0.00 | -1.34 -1.34", "O6 | -3.25 1.50 1.76 | -0.05 0.17 0.05 | 0.05 0.00 | -1.34 -1.34", "Ga4 | -3.09 -3.04 0.34 | -0.02 0.00 0.02 | 0.01 0.00 | 2.05 2.05", "Ga5 | -3.10 3.04 0.35 | -0.02 0.00 0.02 | 0.01 0.00 | 2.05 2.05", "O7 | -5.04 -0.01 0.01 | 0.13 0.00 0.02 | 0.00 0.00 | -1.34 -1.31", "O8 | -1.72 -3.08 3.63 | 0.04 0.03 -0.02 | 0.00 0.00 | -1.34 -1.34"]}, "curves_in_HSE06": {"columns": "x | Q in u½Å | the cell's energy in eV above its own minimum, of Si_Ga–v_O(+2) | of Si_Ga–v_O(+1). Brackets mark a point that the curve leaves out, as one charge's electrons are changing their state there or before it, and a dash one that wasn't obtained.", "points": ["-1.11 | -5.30 | 2.656 | (3.173)", "-0.91 | -4.33 | 1.469 | (1.973)", "-0.70 | -3.36 | 0.732 | (1.214)", "-0.35 | -1.69 | 0.142 | (0.586)", "0.00 | 0.00 | 0.000 | (0.386)", "0.20 | 0.96 | 0.044 | (0.315)", "0.40 | 1.91 | 0.182 | 0.228", "0.60 | 2.87 | 0.426 | 0.127", "0.80 | 3.82 | 0.782 | 0.038", "1.00 | 4.78 | 1.252 | 0.000", "1.40 | 6.69 | 2.519 | 0.205", "1.67 | 8.00 | 3.595 | 0.617", "1.99 | 9.52 | 5.007 | 1.402", "2.33 | 11.14 | (6.504) | 2.589"]}, "host_crystal": {"primitive_cell_Å": ["0.0000 3.0398 0.0000", "-1.3888 0.0000 5.6410", "6.1283 -1.5199 0.0022"], "supercell_matrix": [[-2, -2, -1], [-4, 1, 0], [1, -1, -2]], "nearest_image_Å": 12.6, "means_over_directions_in_r²SCAN": {"optical_permittivity": 3.78, "static_permittivity": 11.0, "mean_longitudinal_optical_phonon_meV": 80}, "masses_of_one_band_and_valley_in_HSE06": {"electron": {"density_of_states": 0.27, "harmonic_mean": 0.27}, "hole": {"density_of_states": 3.7, "harmonic_mean": 3.6}}}, "notes_on_the_results": {"notes_with_values_in_HSE06_unless_they_name_another_method": ["This Si_Ga–v_O(+2) lies 0.29 eV above the lowest that was found at that charge, which is no longer the defect as it's named. The level between the two charges' lowest states, which needs a change of site, is at 2.46 eV from the valence band's edge.", "In Si_Ga–v_O(+2), Si has left its site.", "Si_Ga–v_O(+2) is never the lowest charge if another defect of the same atoms counts at +3 and the lowest form at +2 doesn't (a negative U), by at least 0.86 eV: +3 and +1 are equal at 3.04 eV from the valence band's edge, though their lowest states and its own aren't all on one kind of site.", "This Si_Ga–v_O(+1) lies 1.53 eV above the lowest that was found at that charge, which lies on site 1 of Ga's 2 kinds (4 O at a mean 1.84 Å in the crystal) and site 3 of O's 3 kinds (3 Ga at a mean 1.87 Å in the crystal). The level between the two charges' lowest states, which needs a change of site, is at 2.46 eV from the valence band's edge.", "In Si_Ga–v_O(+1), Si has left its site.", "In the search for starts this pair at +2 and +1 lay above its separated parts at every Fermi level, so there it isn't bound, and would last only while they can't move.", "In DD-r²SCAN and HISS an atom ended over 0.25 Å from its start, so the values are for another structure than HSE06's.", "In DD-r²SCAN and HISS an atom moves by over 0.6 Å, so one straight vibration describes the change only roughly."]}, "run_times": ["HSE06 relaxation and search for lower electronic states in our DFT code, 4 runs (169 atoms): 22 to 33 s each on one H100.", "HSE06 in our DFT code: both charges' relaxations, the points of both curves, and the searches for lower electronic states (169 atoms): 197 s on one H100.", "HSE06 relaxation of the perfect supercell, and band edges in the primitive cell, in our DFT code (170 atoms): 19 s on one H200.", "HSE06 electron–phonon couplings with the band edges in our DFT code (169 atoms): 169 s on one H100.", "DD-r²SCAN in our DFT code: both charges' relaxations, the points of both curves, and the searches for lower electronic states (169 atoms): 375 s on one H100.", "DD-r²SCAN relaxation of the perfect supercell, and band edges in the primitive cell, in our DFT code (170 atoms): 17 s on one H200.", "HISS in our DFT code: both charges' relaxations, the points of both curves, and the searches for lower electronic states (169 atoms): 300 s on one H100.", "HISS relaxation of the perfect supercell, and band edges in the primitive cell, in our DFT code (170 atoms): 51 s on one H200.", "r²SCAN in our DFT code: both charges' relaxations, the points of both curves, and the searches for lower electronic states (169 atoms): 878 s on 32 vCPUs (AMD EPYC 9755).", "r²SCAN relaxation of the perfect supercell, and band edges in the primitive cell, in our DFT code (170 atoms): 20 s on 32 vCPUs (AMD EPYC)."]}